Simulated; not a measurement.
{"formula": "La4ZrN5", "space_group": "I4", "property": "electric field gradients and quadrupole couplings", "method": {"name": "r²SCAN", "program": "dft", "known_error": "In our tests on 74 crystals, 83 quadrupole couplings of various elements lay typically 10% from the measured ones, and within 25% four times in five, though small ones can be far off."}, "notes": ["The gradients are for atoms at rest. Vzz is the tensor's principal value of largest size. A coupling is the size of eQVzz/h, for the isotope's tabulated quadrupole moment Q (Stone, IAEA, INDC(NDS)-0833, 2021). A site's number counts its element's sites in the structure's order."], "caution": "Some of these results are doubtful; see the notes after them.", "structure": {"cell": {"a": 8.08, "c": 5.281}, "sites": [["La", "8c", 0.1062, 0.2998, 0], ["Zr", "2a", 0, 0, 0.4601], ["N", "2a", 0, 0, 0.0699], ["N", "8c", 0.0907, 0.2699, 0.5005]], "relaxed_in": "r²SCAN", "starting_structure": "a calculated one from the Alexandria database"}, "values": {"sites": {"La": {"Vzz_1e21_V_per_m2": -9.12, "asymmetry": 0.84, "isotope": "139La", "quadrupole_coupling_size_MHz": 45.4, "highest_NQR_line_MHz": 9.0}, "Zr": {"Vzz_1e21_V_per_m2": 11.2, "asymmetry": 0.0, "isotope": "91Zr", "quadrupole_coupling_size_MHz": 47.6, "highest_NQR_line_MHz": 14.3}, "N1": {"Vzz_1e21_V_per_m2": 0.58, "asymmetry": 0.0, "Vzz_axis": "along c (towards a neighbouring Zr)", "isotope": "14N", "quadrupole_coupling_size_MHz": 0.288, "highest_NQR_line_MHz": 0.216}, "N2": {"Vzz_1e21_V_per_m2": -1.46, "asymmetry": 0.78, "Vzz_axis": "towards a neighbouring La", "isotope": "14N", "quadrupole_coupling_size_MHz": 0.72, "highest_NQR_line_MHz": 0.68}}}, "ground_state": {"method": "r²SCAN", "program": "dft", "energy_above_hull_meV_per_atom": 19, "magnetic_order": "none"}, "notes_on_the_results": {"notes": ["By Löwdin's projections, N1's p orbital along the axis of Vzz holds 1.37 electrons, and the two across it 1.38 each on average; N2's p orbital along the axis of Vzz holds 1.41 electrons, and the two across it 1.38 each on average. These counts move charge from anions to cations, so they compare only between sites with like neighbours, and to about 0.03 electron. In our tests an imbalance of under 0.2 electron followed the gradient poorly.", "At La and Zr, a coarser mesh of k-points may change the gradient by up to a quarter, or by 0.04 × 10²¹ V/m² where it is small.", "Where the asymmetry is near 1, Vzz's sign and axis say little."]}, "run_times": {"this_property": ["r²SCAN single point with electric field gradients, 2 runs (10 atoms): 15 s (1,215 k-points) and 29 s (2,592 k-points) on 16 vCPUs (AMD EPYC).", "r²SCAN single point (10 atoms, 500 k-points): 34 s on 4 vCPUs (AMD EPYC).", "Together these used 14 vCPU-minutes."]}}